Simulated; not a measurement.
{"formula": "YNbON2", "space_group": "Pmc2_1", "property": "band gap", "method": {"name": "HSE06, without phonons or spin–orbit coupling, but for the values that name the coupling", "program": "dft", "known_error": "In our tests on 25 oxides of early transition metals to which it gave 2 to 4 eV, HSE06 missed the measured gap, mostly an edge of absorption, by 0.4 eV on average, and was usually too wide."}, "notes": ["HSE06's band edges were sought on its k-mesh, at points where the ground state's bands lie at or near their edges, and where its own levels pointed to a narrower gap. So a place that symmetry doesn't fix is usually taken from those bands, and is only rough.", "Coordinates of k are in the reciprocal axes of the conventional cell."], "structure": {"cell": {"a": 7.824, "b": 5.518, "c": 5.754}, "sites": [["Y", "2a", 0, 0.249, 0], ["Y", "2b", 0.5, 0.2462, 0.1133], ["Nb", "4c", 0.2568, 0.2656, 0.5707], ["O", "4c", 0.2012, 0.0611, 0.2219], ["N", "2a", 0, 0.3372, 0.5737], ["N", "2b", 0.5, 0.1468, 0.5034], ["N", "4c", 0.2996, 0.4402, 0.8547]], "relaxed_in": "r²SCAN", "starting_structure": "a calculated one from the Open Quantum Materials Database"}, "values": {"band_gap_eV": 2.19, "gap_type": "indirect", "valence_top_at": "near k = (0.5, 0.02, 0.26)", "conduction_bottom_at": "Γ", "least_direct_gap_eV": 2.46, "least_direct_gap_at": "Γ", "band_gap_with_spin_orbit_eV": 2.19}, "ground_state": {"method": "r²SCAN", "program": "dft", "energy_above_hull_meV_per_atom": 59, "band_gap_eV": 1.57, "magnetic_order": "none"}, "notes_on_the_results": {"notes": ["Spin–orbit coupling doesn't change the gap in r²SCAN on this structure, and so is taken not to change HSE06's."]}, "run_times": {"this_property": ["HSE06 single point with band energies (20 atoms, 32 k-points, bands at 1 k-point): 14 s on 16 vCPUs (AMD EPYC).", "r²SCAN+SOC single point with band energies (20 atoms, 36 k-points, with a search for the band edges over many further k-points): 99 s on 16 vCPUs (Intel Xeon).", "Together these used 30 vCPU-minutes.", "Of these, the runs added for a study of the band edges with spin–orbit coupling (methods run: r²SCAN+SOC) used 26 vCPU-minutes.", "A calculation may also rest on runs that weren't added for it."]}}